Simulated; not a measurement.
{"series": "Guests put into the same voids of amorphous W₅₀Si₂₀N₃₀, in which only the guest changes", "guest": "Pt", "host": "amorphous W₅₀Si₂₀N₃₀", "what": "One extra Pt atom, put in turn into each cell's roomiest void and the roomiest that lies 4.5 Å or more from that, and the lowest way that was found out of the place in which it comes to rest. That can be the site of a host atom, which it has pushed away. These are single hops, often uphill or with neighbours moving too, and not a path across the film.", "method": "Plane-wave PAW DFT in our DFT code, in neutral cells at the host's own lattice, with a Gaussian smearing of 0.1 eV and no vibrational terms. r²SCAN relaxed the atoms to about 0.025 eV/Å, and ran climbing-image elastic bands to 0.06, at the one k-point (¼, ¼, ¼) and without the program's default test that a top has only one unstable direction. Its energies are single points with a search for lower electronic states, on a shifted 2×2×2 mesh, with a smooth cutoff centred on 570 eV, and are extrapolated to no smearing. PBEsol and RPBE have the same structures, scaled to the host's volume in that functional, with no relaxation or search of their own, so a very low barrier can come out negative. They start from r²SCAN's state, or for a foreign guest from V to Ni afresh, with a moment on it.", "search": "The learned potential PET-MAD-S 1.6 let the guest fall, up to six times, to any lower state that it found within 2 Å or behind a barrier under 0.3 eV. It then pulled it in up to 16 directions until it rested in a well 2 Å or more away, and relaxed up to six of those paths. r²SCAN ran up to four of the lowest. From r²SCAN's start, another learned potential then made bands to up to 32 points around the guest, and r²SCAN ran up to three of the lowest. Where r²SCAN met a lower start, both searches proposed again from there, for up to six rounds in all. r²SCAN's lowest band from the last start that moves the guest 1.8 Å or more is given, with any that ends in a well preferred. In 1 of the voids a like guest's result pointed to a much lower path or site, so its path, or its whole structure with this guest in its place, was tried too, with more rounds from any lower start. ", "definitions": "The solution energy is the cell's with the guest, less the host's and that of an atom of the guest's element. Where the host relaxed to a lower state once the guest was taken out, that state is the reference (host_settled_by_eV). The barrier is the path's top over its start, and the top over the element is the sum of those two. Any settling of the glass along the path counts in its top and end. Where the guest's resting place includes the chief moves of a still lower state, which the same cell reached once a guest was taken out in another run, that one is the reference (host_settled_in_another_run_by_eV). An element's reference is its crystal, relaxed in each functional: face-centred cubic Pt. A rate is (kT/h) exp(−barrier/kT), with that prefactor assumed, for a guest that is already at the start. It ignores the hop back, and so is no rate of diffusion. Neighbours lie within 0.45 Å of the sum of the two covalent radii. Charges and volumes are Bader's, and are null where the program warned of unstable basins at or beside the guest, and for Be, whose charges proved erratic. Moments are Hirshfeld's, and in a host that is otherwise no magnet a small one on the cell alone may be an artefact. atoms_near lists those within 3.6 Å of the guest, by their x, y and z from it in Å. band is at the one k-point, and gives each image's distance of the guest from its start in Å, and its energy in eV. Of the other bands, an unfinished one was usually stopped as too high, so its top is no saddle, and one to no well ends under 0.05 eV below its top. band's_warnings are the program's own codes. estimated_change_at_a_relaxed_volume_eV comes from the pressures and the bulk modulus, and isn't included in any value.", "lab_check": "This missed its check. It rests on three loose measurements of Cu's activation energy, with a mark of 25% on average. The last probably includes the energy of solution, and our mean top over the element is 58% under it. We found no value that we could use for amorphous Ta–N, Ta–Si–N, Ti–Si–N, W–N or a carbide. In 32 scored cases in metallic glasses the same barrier was on average 53% off, and too low in all. So these single hops' barriers and rates shouldn't be taken for those of long-range diffusion. No solution energy was checked.", "known_errors": "Sites differ, so in nitrides and carbides a case's mean solution energy has a standard error of about 0.24 eV (34% of its typical size), and its mean barrier one of 0.23 eV (18%). In other hosts those are 0.16 eV (26%) and 0.18 eV (16%). A missed path leaves a barrier too high, and a missed site leaves a solution energy too high and usually its barrier too low. A settling of the glass that no run exposed counts as binding, and leaves a solution energy too low. The later rounds of the search lowered the first round's top by over 0.1 eV in 161 of 791 voids. In 5% of hops the motion across the top is chiefly the host's, so the barrier of the guest's own step may differ. In 15 cases, a search twice as hard from another seed moved 90 solution energies by a mean of 0.24 eV (31% of their mean size): 22 down and 14 up by over 0.1 eV, and at worst by 2.0. It moved 88 barriers by a mean of 0.29 eV (22% of their mean size): 22 down and 24 up by over 0.1 eV, and at worst by 2.5. It moved those 15 cases' mean barriers by a mean of 0.16 eV (12% of their mean size). Going from the one k-point to the mesh moved 1309 barriers of voids and vacancies by a mean of 0.05 eV (5% of their mean size), and a 3×3×3 mesh then moved 16 voids' barriers by a mean of 0.02 eV (1% of their mean size). VASP's r²SCAN, on the same structures, differed from 23 barriers by a mean of 0.005 eV (0.5% of their mean size). The test of a top's order left 13 voids' barriers unchanged, 12 of them in metallic glasses. Three more, in trial cells of nitrides, gave no comparison, as the repeat found a lower start. No larger cell was tried.", "note": "These cells have only 0.4 to 0.9 N beside each Si, against 2.2 to 3.2 in our W–Si–N glasses with more N. So fast a quench may leave too few Si–N bonds, and the effect on these values is untested.", "the_host": {"cells": "3 periodic cells with no surface, chosen from four or five for a low energy and no strong Bragg peak, though so small a cell can be partly ordered or demixed. Learned potentials quenched them from the melt (NEP89, under 1 GPa, at about 8 and 30 K/ps; PET-MAD-S 1.6 at about 200 K/ps), with springs to keep hot anions from pairing. The learned PET-MAD-S 1.6 annealed each briefly and kept whichever of 340 or more local disturbances, swaps of unlike atoms among them, lowered it, and r²SCAN relaxed it to about zero stress. Such a glass can still settle further, and a deposited film can be more porous, less pure or crystalline.", "atoms_in_a_cell": {"N": 33, "Si": 22, "W": 55}, "in_r²SCAN_without_spin": {"density_g_cm3": 13.04, "one_cell's_rough_bulk_modulus_GPa": 250, "states_at_the_Fermi_level_per_eV_and_atom": 0.35, "mean_Bader_charges_e": {"N": -1.6, "Si": 0.22, "W": 0.87}}}, "over_the_voids": {"solution_energy_eV": {"count": 6, "mean": {"PBEsol": -0.29, "RPBE": -0.19}, "r²SCAN's_range": [-1.04], "r²SCAN's_standard_error": 0.19, "methods'_agreement_beyond_0.05_eV": {"on_each_member's_sign": {"agree": 6, "disagree": 0}, "on_each_pair's_order": {"agree": 13, "disagree": 0, "too_close_to_tell": 2}}}, "barrier_eV": {"count": 6, "mean": {"r²SCAN": 1.55, "PBEsol": 1.5, "RPBE": 1.43}, "r²SCAN's_range": [1.01, 2.14], "r²SCAN's_standard_error": 0.15, "methods'_agreement_beyond_0.05_eV": {"on_each_member's_sign": {"agree": 6, "disagree": 0}, "on_each_pair's_order": {"agree": 12, "disagree": 2, "too_close_to_tell": 1}}}, "top_over_the_element_eV": {"count": 6, "mean": {"RPBE": 1.24}, "r²SCAN's_range": [1.59], "r²SCAN's_standard_error": 0.09, "methods'_agreement_beyond_0.05_eV": {"on_each_member's_sign": {"agree": 6, "disagree": 0}, "on_each_pair's_order": {"agree": 8, "disagree": 3, "too_close_to_tell": 4}}}}, "voids": [{"cell": 1, "solution_energy_eV": {"r²SCAN": -0.13, "PBEsol": -0.21, "RPBE": -0.1}, "barrier_eV": {"r²SCAN": 1.41, "PBEsol": 1.52}, "top_over_the_element_eV": {"r²SCAN": 1.27, "PBEsol": 1.31, "RPBE": 1.11}, "end_over_start_eV": {"r²SCAN": 1.33, "PBEsol": 1.53, "RPBE": 1.18}, "log10_of_the_hop's_rate_per_s": {"100 °C": {"r²SCAN": -6.1, "PBEsol": -7.6, "RPBE": -3.5, "spread": 4.1}, "400 °C": {"r²SCAN": 2.6, "PBEsol": 1.8, "RPBE": 4.1, "spread": 2.3}}, "in_r²SCAN": {"start's_distance_from_the_void_Å": 0.4, "at_the_start": {"neighbours": {"Si": {"count": 3, "shortest_Å": 2.36, "mean_Å": 2.49}, "W": {"count": 8, "shortest_Å": 2.54, "mean_Å": 2.95}}, "charge_e": -1.27, "volume_Å³": 18.6, "moment_μB": 0.0, "atoms_near": "Si 0.06 1.91 1.39; Si -2.41 0.27 0.65; W -1.74 0.02 -1.85; Si 0.90 1.15 -2.15; W 2.43 1.11 -0.13; W 1.27 -2.31 0.63; N 0.82 -1.22 2.28; W -1.59 -2.30 0.28; N 2.70 -0.87 0.16; N 0.02 -2.92 -0.88; W -1.05 -0.44 2.84; W 1.71 0.46 2.66; W -0.03 -1.90 -2.60; W 2.50 -1.37 -1.85; W 0.28 3.36 -0.75"}, "host_atoms_displaced_over_1_Å_at_the_start": {}, "rise_in_the_cell's_pressure_on_insertion_GPa": 2.56, "estimated_change_at_a_relaxed_volume_eV": {"solution_energy": -0.1, "barrier": -0.18}, "at_the_top": {"neighbours": {"Si": {"count": 3, "shortest_Å": 2.26, "mean_Å": 2.49}, "W": {"count": 5, "shortest_Å": 2.58, "mean_Å": 2.67}}, "charge_e": -1.8, "volume_Å³": 20.8, "moment_μB": 0.0}, "moving_most_across_the_top": "the guest", "at_the_end": {"neighbours": {"Si": {"count": 3, "shortest_Å": 2.25, "mean_Å": 2.41}, "W": {"count": 5, "shortest_Å": 2.55, "mean_Å": 2.69}}, "charge_e": -1.85, "volume_Å³": 21.1, "moment_μB": 0.0}, "jump_Å": 2.16, "neighbours_left_behind": 7, "other_atoms_that_moved_over_1_Å": ["W 1.2", "N 1.1"], "band": [[0.0, 0.0], [0.5, 0.63], [1.1, 0.79], [1.3, 0.73], [1.6, 1.0], [1.8], [2.2, 1.11]], "other_bands'_tops_eV": ["1.59 (to no well)", "1.73 (unfinished)", "2.42 (unfinished)", "1.82 (unfinished)"], "moved_with_spin": false, "rise_in_the_cell's_pressure_from_start_to_top_GPa": 1.55}}, {"cell": 1, "took_the_site_of_a_host_atom": "Si", "solution_energy_eV": {"PBEsol": 0.47, "RPBE": 0.3}, "barrier_eV": {"r²SCAN": 1.01, "PBEsol": 1.02, "RPBE": 1.0}, "top_over_the_element_eV": {"PBEsol": 1.49, "RPBE": 1.3}, "end_over_start_eV": {"r²SCAN": 0.82, "PBEsol": 0.95, "RPBE": 0.91}, "log10_of_the_hop's_rate_per_s": {"100 °C": {"r²SCAN": -0.7, "PBEsol": -0.9, "RPBE": -0.6, "spread": 0.3}, "400 °C": {"r²SCAN": 5.6, "PBEsol": 5.5, "RPBE": 5.7, "spread": 0.2}}, "in_r²SCAN": {"start's_distance_from_the_void_Å": 2.9, "at_the_start": {"neighbours": {"Si": {"count": 2, "shortest_Å": 2.37, "mean_Å": 2.51}, "W": {"count": 6, "shortest_Å": 2.62, "mean_Å": 2.8}}, "charge_e": -1.15, "volume_Å³": 20.4, "moment_μB": 0.0}, "host_atoms_displaced_over_1_Å_at_the_start": {"N": 2, "Si": 1, "W": 2}, "rise_in_the_cell's_pressure_on_insertion_GPa": 3.39, "estimated_change_at_a_relaxed_volume_eV": {"solution_energy": -0.19, "barrier": 0.02}, "at_the_top": {"neighbours": {"N": {"count": 1, "shortest_Å": 2.41, "mean_Å": 2.41}, "Si": {"count": 3, "shortest_Å": 2.34, "mean_Å": 2.41}, "W": {"count": 4, "shortest_Å": 2.55, "mean_Å": 2.74}}, "charge_e": -1.13, "volume_Å³": 18.9, "moment_μB": 0.0}, "moving_most_across_the_top": "Si, 2.3 Å from the guest", "at_the_end": {"neighbours": {"N": {"count": 1, "shortest_Å": 2.27, "mean_Å": 2.27}, "Si": {"count": 3, "shortest_Å": 2.39, "mean_Å": 2.44}, "W": {"count": 4, "shortest_Å": 2.53, "mean_Å": 2.8}}, "volume_Å³": 18.3, "moment_μB": 0.0}, "jump_Å": 2.25, "neighbours_left_behind": 4, "other_atoms_that_moved_over_1_Å": ["Si 2.2", "N 1.1"], "band": [[0.0, 0.0], [0.5, 0.37], [1.2, 0.31], [1.4, 0.22], [1.8, 0.61], [2.1], [2.2, 0.68]], "other_bands'_tops_eV": ["2.93", "2.31 (unfinished)", "4.61 (unfinished)", "4.62 (unfinished)", "3.69 (unfinished)"], "moved_with_spin": false, "rise_in_the_cell's_pressure_from_start_to_top_GPa": -0.14}}, {"cell": 2, "solution_energy_eV": {"r²SCAN": -1.04, "RPBE": -0.89}, "barrier_eV": {"r²SCAN": 2.14, "PBEsol": 2.07, "RPBE": 2.04}, "top_over_the_element_eV": {"r²SCAN": 1.1, "PBEsol": 0.85, "RPBE": 1.15}, "end_over_start_eV": {"r²SCAN": 1.94, "PBEsol": 1.94, "RPBE": 1.85}, "log10_of_the_hop's_rate_per_s": {"100 °C": {"r²SCAN": -16.0, "PBEsol": -15.0, "RPBE": -14.7, "spread": 1.3}, "400 °C": {"r²SCAN": -2.9, "PBEsol": -2.3, "RPBE": -2.1, "spread": 0.8}}, "in_r²SCAN": {"start's_distance_from_the_void_Å": 0.9, "at_the_start": {"neighbours": {"Si": {"count": 3, "shortest_Å": 2.39, "mean_Å": 2.51}, "W": {"count": 7, "shortest_Å": 2.67, "mean_Å": 2.96}}, "charge_e": -1.18, "volume_Å³": 20.2, "moment_μB": 0.0}, "host_atoms_displaced_over_1_Å_at_the_start": {}, "rise_in_the_cell's_pressure_on_insertion_GPa": 0.74, "estimated_change_at_a_relaxed_volume_eV": {"solution_energy": -0.01, "barrier": -0.05}, "at_the_top": {"neighbours": {"N": {"count": 1, "shortest_Å": 2.16, "mean_Å": 2.16}, "Si": {"count": 1, "shortest_Å": 2.32, "mean_Å": 2.32}, "W": {"count": 9, "shortest_Å": 2.61, "mean_Å": 3.06}}, "charge_e": -1.08, "volume_Å³": 22.1, "moment_μB": 0.0, "atoms_near": "N 1.48 -1.44 -0.62; Si 0.81 1.43 1.65; W -2.16 0.21 -1.44; W 2.60 -0.50 0.76; W -2.10 1.04 1.53; W 1.75 2.18 -0.68; Si -0.23 -0.13 -3.14; W -0.51 3.12 0.24; W 2.46 -0.49 -2.09; W 1.43 -2.87 0.84; N -0.61 -3.12 1.00; W -2.35 -2.29 0.73; W -0.89 2.25 -2.40; N -3.29 -0.58 1.24; N -2.80 -1.77 -1.34"}, "moving_most_across_the_top": "the guest", "at_the_end": {"neighbours": {"N": {"count": 1, "shortest_Å": 2.15, "mean_Å": 2.15}, "Si": {"count": 2, "shortest_Å": 2.41, "mean_Å": 2.53}, "W": {"count": 7, "shortest_Å": 2.6, "mean_Å": 2.85}}, "charge_e": -0.96, "volume_Å³": 20.6, "moment_μB": 0.0}, "jump_Å": 2.98, "neighbours_left_behind": 6, "other_atoms_that_moved_over_1_Å": ["W 1.8", "W 1.1"], "band": [[0.0, 0.0], [0.4, 0.1], [0.6, 0.41], [0.8, 0.68], [0.9, 0.83], [1.1, 1.18], [1.3, 1.63], [1.6, 1.56], [2.0, 1.71], [2.4, 2.08], [3.0, 2.0]], "other_bands'_tops_eV": ["2.16", "2.39", "2.47", "2.37 (unfinished)", "2.39 (unfinished)"], "proposed_paths_that_gave_no_band": 1, "moved_with_spin": false, "rise_in_the_cell's_pressure_from_start_to_top_GPa": 1.09}}, {"cell": 2, "took_the_site_of_a_host_atom": "Si", "solution_energy_eV": {"PBEsol": -0.81, "RPBE": -0.58}, "barrier_eV": {"r²SCAN": 1.68, "PBEsol": 1.46, "RPBE": 1.66}, "top_over_the_element_eV": {"PBEsol": 0.65}, "end_over_start_eV": {"r²SCAN": 1.43, "PBEsol": 1.25, "RPBE": 1.43}, "log10_of_the_hop's_rate_per_s": {"100 °C": {"r²SCAN": -9.8, "PBEsol": -6.8, "RPBE": -9.5, "spread": 3.0}, "400 °C": {"r²SCAN": 0.6, "PBEsol": 2.2, "RPBE": 0.7, "spread": 1.6}}, "host_settled_in_another_run_by_eV": {"r²SCAN": 0.3}, "in_r²SCAN": {"start's_distance_from_the_void_Å": 2.2, "at_the_start": {"neighbours": {"W": {"count": 8, "shortest_Å": 2.57, "mean_Å": 2.84}}, "charge_e": -0.9, "volume_Å³": 20.1, "moment_μB": 0.0}, "host_atoms_displaced_over_1_Å_at_the_start": {"Si": 1, "W": 2}, "rise_in_the_cell's_pressure_on_insertion_GPa": 1.64, "estimated_change_at_a_relaxed_volume_eV": {"solution_energy": -0.07, "barrier": 0.02}, "at_the_top": {"neighbours": {"Si": {"count": 2, "shortest_Å": 2.46, "mean_Å": 2.5}, "W": {"count": 7, "shortest_Å": 2.52, "mean_Å": 2.83}}, "volume_Å³": 20.9, "moment_μB": 0.0, "atoms_near": "Si 0.57 -1.37 1.97; W 0.89 -2.13 -1.02; Si 1.30 1.06 1.91; W -0.33 1.75 -1.88; W -1.34 0.59 2.16; W -0.03 2.78 0.70; W 2.34 1.65 -0.37; Si 0.25 -0.60 -2.88; N -1.68 -2.42 -1.06; W 2.87 -0.68 1.09; W -1.65 -2.61 0.93; N -2.46 -1.06 1.82; N 1.59 1.84 -2.40; N 2.74 -2.19 -0.17"}, "moving_most_across_the_top": "W, 2.5 Å from the guest", "at_the_end": {"neighbours": {"Si": {"count": 3, "shortest_Å": 2.45, "mean_Å": 2.54}, "W": {"count": 8, "shortest_Å": 2.61, "mean_Å": 2.89}}, "charge_e": -1.28, "volume_Å³": 20.5, "moment_μB": 0.0}, "jump_Å": 2.27, "neighbours_left_behind": 3, "other_atoms_that_moved_over_1_Å": ["W 2.0"], "band": [[0.0, 0.0], [0.1, 0.45], [0.2, 0.89], [0.3, 1.12], [0.5, 1.0], [0.5, 0.82], [1.7, 1.61], [1.9, 1.75], [2.1, 1.52], [2.1, 1.5], [2.3, 1.5]], "band's_warnings": ["neb_end_point"], "other_bands'_tops_eV": ["2.10 (unfinished)", "2.26 (unfinished)", "2.30 (unfinished)", "3.16 (unfinished)"], "moved_with_spin": false, "rise_in_the_cell's_pressure_from_start_to_top_GPa": -0.26}}, {"cell": 3, "solution_energy_eV": {"r²SCAN": -0.1, "PBEsol": -0.16, "RPBE": -0.09}, "barrier_eV": {"r²SCAN": 1.59, "PBEsol": 1.78, "RPBE": 1.53}, "top_over_the_element_eV": {"r²SCAN": 1.49, "PBEsol": 1.62, "RPBE": 1.44}, "end_over_start_eV": {"r²SCAN": 1.04, "PBEsol": 1.24, "RPBE": 1.03}, "log10_of_the_hop's_rate_per_s": {"100 °C": {"r²SCAN": -8.6, "PBEsol": -11.2, "RPBE": -7.7, "spread": 3.5}, "400 °C": {"r²SCAN": 1.3, "PBEsol": -0.2, "RPBE": 1.7, "spread": 1.9}}, "in_r²SCAN": {"start's_distance_from_the_void_Å": 0.7, "at_the_start": {"neighbours": {"N": {"count": 1, "shortest_Å": 2.1, "mean_Å": 2.1}, "Si": {"count": 2, "shortest_Å": 2.39, "mean_Å": 2.56}, "W": {"count": 6, "shortest_Å": 2.65, "mean_Å": 2.96}}, "charge_e": -0.75, "volume_Å³": 19.4, "moment_μB": 0.0, "atoms_near": "N 0.78 -1.32 1.44; Si -2.09 -1.16 0.07; W 0.38 -1.56 -2.11; N -0.92 0.98 2.35; Si -0.73 2.35 1.20; W -0.82 1.07 -2.45; W 0.86 2.63 -0.74; N 1.11 0.16 -2.68; W -0.61 -1.02 2.73; W 2.72 0.18 -1.39; N 3.13 -0.18 0.62; Si 2.33 -0.83 2.14; W 2.77 1.86 0.76; Si -2.04 2.62 -0.87; N 1.82 1.66 2.49; W -2.90 0.57 2.00"}, "host_atoms_displaced_over_1_Å_at_the_start": {"N": 5}, "rise_in_the_cell's_pressure_on_insertion_GPa": 2.37, "estimated_change_at_a_relaxed_volume_eV": {"solution_energy": -0.12, "barrier": -0.19}, "at_the_top": {"neighbours": {"N": {"count": 1, "shortest_Å": 1.98, "mean_Å": 1.98}, "Si": {"count": 2, "shortest_Å": 2.23, "mean_Å": 2.57}, "W": {"count": 5, "shortest_Å": 2.49, "mean_Å": 2.9}}, "charge_e": -0.89, "volume_Å³": 21.2, "moment_μB": 0.0, "atoms_near": "N 0.95 0.49 1.67; Si -2.20 0.34 0.13; W 0.86 -0.28 -2.32; W 1.77 -2.12 0.48; Si -0.64 -2.55 1.22; W -0.42 -2.62 -1.34; W -0.38 0.46 2.92; N 1.59 -2.04 -1.59; W -2.17 -0.29 -2.36; N 1.44 1.58 -2.59; Si 2.60 0.63 2.10; N -0.60 -1.48 -3.01; N -0.70 2.44 2.33; W -2.83 -2.12 -0.06; W -0.50 2.42 -2.54"}, "moving_most_across_the_top": "the guest", "at_the_end": {"neighbours": {"N": {"count": 1, "shortest_Å": 2.04, "mean_Å": 2.04}, "Si": {"count": 2, "shortest_Å": 2.25, "mean_Å": 2.3}, "W": {"count": 6, "shortest_Å": 2.65, "mean_Å": 2.83}}, "charge_e": -1.28, "volume_Å³": 20.4, "moment_μB": 0.0}, "jump_Å": 2.2, "neighbours_left_behind": 5, "other_atoms_that_moved_over_1_Å": [], "band": [[0.0, 0.0], [0.1, 0.06], [0.5, 0.5], [1.0], [1.4, 1.59], [2.0, 1.22], [2.2, 1.07]], "other_bands'_tops_eV": ["1.72", "2.38", "1.87 (unfinished)", "2.03 (unfinished)", "3.42 (unfinished)"], "moved_with_spin": false, "rise_in_the_cell's_pressure_from_start_to_top_GPa": 1.61}}, {"cell": 3, "solution_energy_eV": {"r²SCAN": 0.14, "RPBE": 0.2}, "barrier_eV": {"r²SCAN": 1.45, "PBEsol": 1.16, "RPBE": 1.17}, "top_over_the_element_eV": {"r²SCAN": 1.59, "PBEsol": 1.33, "RPBE": 1.37}, "end_over_start_eV": {"r²SCAN": 0.62, "PBEsol": 0.56, "RPBE": 0.46}, "log10_of_the_hop's_rate_per_s": {"100 °C": {"r²SCAN": -6.7, "PBEsol": -2.8, "RPBE": -2.9, "spread": 3.9}, "400 °C": {"r²SCAN": 2.3, "PBEsol": 4.5, "RPBE": 4.4, "spread": 2.2}}, "host_settled_by_eV": {"r²SCAN": 0.15}, "in_r²SCAN": {"start's_distance_from_the_void_Å": 0.4, "at_the_start": {"neighbours": {"N": {"count": 1, "shortest_Å": 2.27, "mean_Å": 2.27}, "Si": {"count": 2, "shortest_Å": 2.34, "mean_Å": 2.39}, "W": {"count": 7, "shortest_Å": 2.54, "mean_Å": 2.73}}, "charge_e": -1.43, "volume_Å³": 18.3, "moment_μB": 0.0}, "host_atoms_displaced_over_1_Å_at_the_start": {"N": 1}, "rise_in_the_cell's_pressure_on_insertion_GPa": 3.2, "estimated_change_at_a_relaxed_volume_eV": {"solution_energy": -0.16, "barrier": 0.04}, "at_the_top": {"neighbours": {"N": {"count": 1, "shortest_Å": 2.4, "mean_Å": 2.4}, "Si": {"count": 1, "shortest_Å": 2.21, "mean_Å": 2.21}, "W": {"count": 10, "shortest_Å": 2.57, "mean_Å": 2.9}}, "charge_e": -1.39, "volume_Å³": 18.5, "moment_μB": 0.0, "atoms_near": "Si 1.54 -0.60 1.47; N -1.15 1.63 1.33; W -2.18 1.27 -0.49; W 0.14 0.38 -2.58; W 0.62 2.44 -1.02; W 1.48 -2.15 -0.74; N -0.52 -2.63 -0.51; W -0.39 -2.43 1.51; W -1.98 0.02 2.16; W 2.51 0.42 -1.54; W -1.32 -1.77 -2.15; W 0.41 1.67 2.72; Si -2.65 -1.84 0.51; W 2.55 1.90 0.82"}, "moving_most_across_the_top": "the guest", "at_the_end": {"neighbours": {"N": {"count": 1, "shortest_Å": 2.15, "mean_Å": 2.15}, "Si": {"count": 1, "shortest_Å": 2.3, "mean_Å": 2.3}, "W": {"count": 8, "shortest_Å": 2.59, "mean_Å": 2.82}}, "charge_e": -1.29, "volume_Å³": 19.1, "moment_μB": 0.0}, "jump_Å": 2.05, "neighbours_left_behind": 5, "other_atoms_that_moved_over_1_Å": ["W 1.7", "Si 1.3", "N 1.1"], "band": [[0.0, 0.0], [0.2, 0.74], [0.5, 1.24], [0.9, 1.47], [1.4, 1.19], [1.6, 0.78], [1.6, 0.29], [1.5, 0.72], [1.6, 0.67], [1.7, 0.98], [2.0, 0.73]], "band's_warnings": ["neb_end_point"], "other_bands'_tops_eV": ["1.88 (unfinished)", "2.17 (unfinished)", "2.24 (unfinished)", "2.60 (unfinished)", "2.72 (unfinished)", "2.89 (unfinished)"], "moved_with_spin": false, "rise_in_the_cell's_pressure_from_start_to_top_GPa": -0.44}}], "run_times": ["a search for paths on the learned potential PET-MAD-S 1.6 (111 atoms): 4,605 s on 16 vCPUs (AMD EPYC).", "r²SCAN relaxations and elastic bands in our DFT code, for a guest in a void, 20 runs (111 atoms): 46 to 137 s each on one H100.", "searches for saddles and their ends with a learned potential, and not DFT, 10 runs (111 atoms): 39 to 219 s each on one shared H100.", "searches for lower electronic states, and single points in r²SCAN, PBEsol and RPBE, in our DFT code, 7 runs (110 to 111 atoms): 30 to 118 s each on one H100.", "a search for paths on the learned potential PET-MAD-S 1.6, 3 runs (111 atoms): 1,988 to 2,133 s each on 4 vCPUs (AMD EPYC).", "r²SCAN relaxation of an element's crystal in our DFT code (1 atoms): 10 s on 8 vCPUs (AMD EPYC).", "PBEsol relaxation of an element's crystal in our DFT code (1 atoms): 7 s on 8 vCPUs (AMD EPYC).", "RPBE relaxation of an element's crystal in our DFT code (1 atoms): 7 s on 8 vCPUs (AMD EPYC).", "searches for lower electronic states, and single points in r²SCAN, PBEsol and RPBE, in our DFT code, 3 runs (110 atoms): 805 to 935 s each on 16 vCPUs (AMD EPYC, Intel Xeon)."]}